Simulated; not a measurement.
{"property": "capture of carriers at a defect's level", "host": "β-Ga₂O₃", "formula": "Ga2O3", "space_group": "C2/m", "defect": "C on a site of O next to Ti on a site of Ga", "symbol": "C_O–Ti_Ga", "level": "(+3/+2)", "lies_on": "site 1 of O's 3 kinds (3 Ga at a mean 1.91 Å in the crystal) and site 2 of Ga's 2 kinds (6 O at a mean 2.00 Å in the crystal)", "method": "Every value is calculated by DFT, and not measured, in our plane-wave PAW DFT code. Each is under its method's name: the screened hybrid HSE06; DD-r²SCAN, which is r²SCAN with a share of 1/ε∞ = 0.265 of unscreened exact exchange; the middle-range hybrid HISS; or plain r²SCAN, whose gap is too narrow. The cell has 170 sites, on r²SCAN's lattice, with one mean-value k-point and smooth cutoffs centred on 510 eV (HSE06 and HISS) and 540 eV (DD-r²SCAN and r²SCAN). Each charge's start came from a search of many sites, shapes and spins in r²SCAN and HSE06, on an earlier build. HSE06 relaxed those starts. To find two states that a downhill path joins, one charge's structure is then given the other charge and relaxed. Each method relaxed both states at those spins, and followed each along the line through the minima, with closed shells kept unpolarised. Lower electronic states were searched for at both minima's structures, and not at the other points. The points take a looser SCF tolerance than the default, which moved a test's energy by under 0.2 meV. Where the carrier leaves its orbital on the defect, the difference of the two curves is extended as a straight line. Levels have Kumagai and Oba's correction (Phys. Rev. B 89, 195205), and count from that method's own band edges. The ions beyond the cell are added, as a second vibration that a point charge displaces, to the relaxation energies, Huang–Rhys factors, light, barriers and cross-sections. Cross-sections follow Alkauskas, Yan and Van de Walle (Phys. Rev. B 90, 075202), on each method's anharmonic curves. All take HSE06's electron–phonon coupling with the bands within 26 meV of the edge, uncorrected for the cell's charge, and a point charge's Sommerfeld factor at HSE06's harmonic mean mass. That analysis is by our own code. There is no spin–orbit coupling, dispersion term, vibrational entropy or narrowing of the gap by vibrations.", "lab_check": {"result": "This kind missed most of the marks that were set before it was compared with measurements. Only its levels passed. The figures are HSE06's, mostly for Si, Ge and GaN, and no gate oxide or silicon nitride was checked.", "levels": "Passed in HSE06 and DD-r²SCAN, and missed in the other two. 55 of 57 were found, and missed by 0.13 eV on average (10% of the gap), and by up to 0.67. DD-r²SCAN's missed by 0.13, HISS's by 0.18 and r²SCAN's by 0.28. Differences within a host missed by 0.14 eV, which is 90% of their mean size, though those over 0.2 eV had the right sign in 93% of pairs. The only three in oxides (Ga₂O₃ and ZnO) were all about 0.4 eV too shallow (34 to 71% of their depth). HSE06's gaps of GaN and AlN are 8% too narrow, and the other hybrids' 5 to 16% too wide. Oxides' gaps may be further off.", "relaxation_energies": "Missed. 20 were too large by 0.17 eV on average (53% of the measured mean), as an offset and not a factor, and the other hybrids' were larger still. In GaN about 0.07 eV of that comes from how the measured ones are defined. Changes within a host were good to 28%, and those over 0.1 eV had the right sign in 96% of pairs. Ten phonon energies were 37% too low, largely as they leave out the ions beyond the cell.", "light": "Missed. All 16 energies were too low, by 0.45 eV on average (17%; DD-r²SCAN's missed by 12% and HISS's by 11%) and by up to 1.3 in ZnO, though changes over 0.2 eV within a host all had the right sign. Ten widths in GaN were within 11% on average, but their order was unreliable.", "cross_sections": "Missed badly. 30 of 44 got a value. The 16 that release under three times their relaxation energy were off by a median factor of 10, and by up to 10⁵. The other 14 were off by a median factor of about 6,000, and by up to 10¹⁰ or more, nearly all too low, as were all 7 at attractive centres.", "barriers": "Missed. The cross-sections' own had a value for only 11, which missed by 0.02 eV on average, or as much as their size. Of the 16 classical barriers on the curves, 8 were under 0.1 eV, and the rest were 0.12 to 2.3 eV. So a high barrier or a small cross-section here doesn't show that the real capture is slow."}, "known_error": "A random sample, of 69 levels of 25 defects, was repeated in HSE06 in a cell about twice as large, at one k-point. In gaps over 2 eV the levels moved by 0.3% of the gap on average, the relaxation energies by 1.5% of their mean and the barriers by 5% of theirs. In narrower gaps those were 1.3%, 7% and 27%, the last mostly in a few cases. Cross-sections typically moved under twofold, but at worst by over 10⁵ (in Ge). By the later, fuller set of those repeats, about one in nine distances between the minima, and one in seven Huang–Rhys factors, moved by 10% or more. Searching 26 crossings in all coordinates changed their barriers by about 20% of their mean, and lowered 5 by over 0.1 eV. In a small cell, VASP's HSE06 repeated 172 sums of the two relaxation energies to 0.3% of their mean in the wider gaps, and to 0.5% in the narrower. In one more it ended in another electronic state, and was 55% higher. A barrier that rests on an extended curve is rough. Searching 61 defects again, with three times the random moves, found a lower state at 7 of their 183 stable charges (4%).", "definitions": "Q is the mass-weighted distance along the straight line from the higher charge's minimum (x = 0) to the lower's (x = 1). A charge's relaxation energy is its energy at the other's structure above its own minimum. Its phonon energy is from the cell's curvature along Q about that minimum, and its Huang–Rhys factor counts the phonons in its relaxation. A barrier on the curves is the least classical energy at which the two states meet, with the carrier at its band's edge. Tunnelling or a crossing off the line can make a real activation energy far lower, and a repulsive centre's field adds to it. Marcus's is (released − λ)²/4λ, for the mean relaxation energy λ, where the two are within twofold. A capture is inverted if it releases more than the final charge's relaxation energy. Light's energies are vertical ones, between the level and that band's edge. They're given where they lie in the gap and both charges keep the carrier on the defect, and don't show that it glows. A width is at half height, for a Gaussian. It takes one vibration along the line for all those in the cell, and so is narrower than they would give wherever soft and stiff ones both take part. A cross-section is for direct capture by many phonons alone, into one final structure, and is the coefficient over √(3kT/m), with the density-of-states mass. It leaves out capture through excited or hydrogen-like states, other vibrations, Auger capture and light, so a real one can be far larger. The carrier is taken to be in its band, though many oxides trap holes by themselves. A host's atom between the sites, with an empty site beside it, has sometimes just swung aside by about 1 Å, with its bonds whole. A small v is a vacancy.", "notes_with_values_in_HSE06_unless_they_name_another_method": ["In this host HSE06 traps a hole with no defect, about 0.24 eV from its band's edge. So a defect binds one only by as much as its level is deeper than that.", "Some of these results are doubtful; see the notes after them."], "band_gap_eV": {"HSE06": 4.21, "DD-r²SCAN": 5.54, "HISS": 5.39, "r²SCAN": 3.02}, "level_above_valence_band_eV": {"HSE06": 3.21, "DD-r²SCAN": 3.74, "HISS": 3.55, "r²SCAN": 2.48}, "distance_between_the_minima_u½Å": {"HSE06": 1.85, "DD-r²SCAN": 1.78, "HISS": 1.71, "r²SCAN": 2.59}, "longest_move_of_an_atom_Å": {"HSE06": 0.18, "DD-r²SCAN": 0.18, "HISS": 0.17, "r²SCAN": 0.19}, "part_of_each_relaxation_energy_from_ions_beyond_the_cell_eV": 0.3, "states": [{"charge": 3, "net_spin_μB": 0, "structure_in_HSE06": "One C lies between the sites, with 2 O at 1.40 to 1.44 Å, 1 Ga at 2.02 Å and 1 Ti at 2.06 Å. One Ti lies on a 6-fold site of Ga, with 5 O at 1.91 to 2.03 Å and 1 C at 2.06 Å. A 3-fold site of O is empty, 1.41 Å from the C and 2.03 Å from the Ti. Those two atoms are 2.06 Å apart. Of the host's other atoms, these have drawn apart: Ga–O from 1.94 to 2.78 Å and O–Ga from 1.94 to 2.81 Å.", "relaxation_energy_eV": {"HSE06": 0.95, "DD-r²SCAN": 0.98, "HISS": 0.99, "r²SCAN": 1.12}, "phonon_energy_meV": {"HSE06": 41, "DD-r²SCAN": 44, "HISS": 45, "r²SCAN": 33}, "Huang_Rhys_factor": {"HSE06": 20.0, "DD-r²SCAN": 19.0, "HISS": 19.0, "r²SCAN": 29.0}}, {"charge": 2, "net_spin_μB": 1, "structure_in_HSE06": "A 3-fold site of O is empty, 1.48 Å from the C and 1.95 Å from the Ti. Of the host's other atoms, these have drawn apart: Ga–O from 1.94 to 2.58 Å and O–Ga from 1.94 to 2.83 Å.", "relaxation_is_a_rough_one_from_an_extended_curve_in": "r²SCAN", "relaxation_energy_eV": {"HSE06": 0.93, "DD-r²SCAN": 0.98, "HISS": 0.99, "r²SCAN": 0.89}, "phonon_energy_meV": {"HSE06": 39, "DD-r²SCAN": 42, "HISS": 44, "r²SCAN": 30}, "Huang_Rhys_factor": {"HSE06": 20.0, "DD-r²SCAN": 20.0, "HISS": 19.0, "r²SCAN": 23.0}}], "electron_capture": {"reaction": "C_O–Ti_Ga(+3) + e⁻ → C_O–Ti_Ga(+2)", "centre": "attractive", "energy_released_eV": {"HSE06": 1.0, "DD-r²SCAN": 1.8, "HISS": 1.84, "r²SCAN": 0.54}, "barrier_rests_on_an_extended_curve_in": "HSE06 and r²SCAN", "barrier_on_the_curves_eV": {"HSE06": 0.0, "r²SCAN": 0.04}, "Marcus's_barrier_eV": {"HSE06": 0.0, "DD-r²SCAN": 0.17, "HISS": 0.18, "r²SCAN": 0.05}, "emitted_light_eV": {"HSE06": 0.07, "DD-r²SCAN": 0.82, "HISS": 0.85}, "its_width_at_0_K_eV": {"DD-r²SCAN": 0.54, "HISS": 0.55}, "absorbed_light_that_frees_the_carrier_eV": {"HSE06": 1.95, "DD-r²SCAN": 2.78, "HISS": 2.83, "r²SCAN": 1.65}, "direct_multiphonon_cross_section_at_300_K_cm²": {"HSE06": 7.5e-14, "DD-r²SCAN": 1.5e-15, "HISS": 1.2e-15, "r²SCAN": 3.9e-14}, "its_range_among_the_hybrids_in_decades": 1.8, "in_HSE06": {"coupling_eV_per_u½Å": 0.028, "coupling_taken_at": "C_O–Ti_Ga(+2)", "Sommerfeld_factor_at_300_K": 23.0, "coefficient_at_300_K_cm³_per_s": 1.7e-06, "cross_section_cm²": {"150 K": 1.6e-13, "450 K": 4.5e-14}, "its_activation_energy_near_300_K_eV": -0.03}}, "hole_capture": {"reaction": "C_O–Ti_Ga(+2) + h⁺ → C_O–Ti_Ga(+3)", "centre": "repulsive", "energy_released_eV": {"HSE06": 3.21, "DD-r²SCAN": 3.74, "HISS": 3.55, "r²SCAN": 2.48}, "Marcus's_barrier_eV": {"HSE06": 1.36, "DD-r²SCAN": 1.94, "HISS": 1.65, "r²SCAN": 0.55}, "emitted_light_eV": {"HSE06": 2.25, "DD-r²SCAN": 2.76, "HISS": 2.56, "r²SCAN": 1.37}, "its_width_at_0_K_eV": {"HSE06": 0.52, "DD-r²SCAN": 0.54, "HISS": 0.54, "r²SCAN": 0.53}, "absorbed_light_that_frees_the_carrier_eV": {"HSE06": 4.14, "DD-r²SCAN": 4.72, "HISS": 4.54}, "doubts_on_the_cross_section": "In HSE06 the capture releases over three times its relaxation energy, where one vibration gives far too little, and other routes usually take over. A point charge overstates the repulsion of so heavy or weakly screened a carrier.", "direct_multiphonon_cross_section_at_300_K_cm²": {"HSE06": "under 1e-24", "DD-r²SCAN": "under 1e-24", "HISS": "under 1e-24", "r²SCAN": "under 1e-24"}, "in_HSE06": {"coupling_eV_per_u½Å": 0.0052, "coupling_taken_at": "C_O–Ti_Ga(+3)", "Sommerfeld_factor_at_300_K": 2.8e-09}}, "agreement_between_methods": {"the_level_lies": {"in the gap's upper half": "HSE06, DD-r²SCAN, HISS and r²SCAN"}, "the_lower_barrier_on_the_curves_is": {"the electron's": "HSE06, DD-r²SCAN, HISS and r²SCAN"}, "the_electron's_capture_is": {"inverted": "HSE06, DD-r²SCAN and HISS", "not inverted": "r²SCAN"}, "the_hole's_capture_is": {"inverted": "HSE06, DD-r²SCAN, HISS and r²SCAN"}, "range_of_λ_among_the_hybrids_as_percent_of_its_mean": 5}, "atoms_in_HSE06": {"orbital_that_takes_the_carrier": "By Löwdin's projections at x = 0.5 and one k-point, which can make like atoms differ, it has 87% on Ti1 (mostly d), and 0% on the half of the atoms that is furthest from the defect.", "bonds_and_near_distances_that_change_most_Å_from_+3_to_+2": ["O5–Ti1 1.988 → 2.123", "O4–Ti1 1.948 → 2.076", "O1–Ga5 2.262 → 2.140", "Ga3–O4 2.165 → 2.078", "Ga4–O5 2.113 → 2.043", "Ga6–O7 2.271 → 2.205"], "columns": "atom | place at x = 0, in Å from the defect's middle | move to x = 1, in Å | moments at x = 0 and 1, in μB | Bader charges likewise", "nearest_atoms": ["C1 | 0.52 -0.29 -0.76 | 0.07 -0.01 -0.09 | 0.00 -0.01 | 0.31 0.13", "Ti1 | -0.45 -0.61 1.04 | 0.04 0.02 -0.09 | 0.00 0.86 | 2.24 1.94", "O1 | 1.88 -0.32 -1.07 | 0.10 -0.05 -0.14 | 0.00 0.00 | -1.26 -1.24", "O2 | 0.03 -1.64 -0.61 | 0.10 -0.04 -0.07 | 0.00 0.02 | -1.21 -1.23", "O3 | -2.27 -0.58 0.46 | -0.04 0.01 -0.02 | 0.00 0.01 | -1.31 -1.35", "Ga1 | -0.51 0.76 -2.15 | 0.02 -0.03 -0.02 | 0.00 0.00 | 1.79 1.77", "O4 | -0.64 0.93 2.21 | 0.02 0.05 0.07 | 0.00 0.03 | -1.33 -1.36", "O5 | -0.59 -2.19 2.23 | 0.02 -0.04 0.05 | 0.00 0.02 | -1.33 -1.35", "O6 | 1.47 -0.64 1.70 | 0.05 -0.01 0.01 | 0.00 0.01 | -1.34 -1.35", "Ga2 | -0.47 2.62 1.09 | -0.01 -0.03 0.03 | 0.00 0.01 | 2.00 2.00", "O7 | 1.41 2.33 1.51 | 0.02 0.04 0.02 | 0.00 0.00 | -1.34 -1.34", "Ga3 | 1.37 0.91 3.03 | -0.04 -0.01 -0.01 | 0.00 0.01 | 2.05 2.05", "Ga4 | 1.36 -2.16 3.04 | -0.03 0.01 -0.01 | 0.00 0.01 | 2.05 2.05", "Ga5 | 2.66 0.99 -2.74 | 0.00 -0.02 0.01 | 0.00 0.00 | 2.05 2.05", "Ga6 | 1.32 4.00 3.04 | 0.01 -0.01 -0.01 | 0.00 0.00 | 2.05 2.05"]}, "curves_in_HSE06": {"columns": "x | Q in u½Å | the cell's energy in eV above its own minimum, of C_O–Ti_Ga(+3) | of C_O–Ti_Ga(+2). Brackets mark a point that the curve leaves out, as one charge's electrons are changing their state there or before it, and a dash one that wasn't obtained.", "points": ["-1.83 | -3.40 | 2.614 | –", "-1.37 | -2.54 | 1.413 | –", "-0.91 | -1.69 | 0.611 | –", "-0.45 | -0.84 | 0.147 | (0.941)", "0.00 | 0.00 | 0.000 | 0.637", "0.25 | 0.46 | 0.043 | 0.356", "0.50 | 0.93 | 0.168 | 0.158", "0.75 | 1.39 | 0.374 | 0.039", "1.00 | 1.85 | 0.657 | 0.000", "1.47 | 2.73 | 1.394 | 0.138", "1.98 | 3.68 | 2.478 | 0.598", "2.51 | 4.65 | 3.883 | 1.399", "3.05 | 5.66 | 5.673 | 2.601"]}, "host_crystal": {"primitive_cell_Å": ["0.0000 3.0398 0.0000", "-1.3888 0.0000 5.6410", "6.1283 -1.5199 0.0022"], "supercell_matrix": [[-2, -2, -1], [-4, 1, 0], [1, -1, -2]], "nearest_image_Å": 12.6, "means_over_directions_in_r²SCAN": {"optical_permittivity": 3.78, "static_permittivity": 11.0, "mean_longitudinal_optical_phonon_meV": 80}, "masses_of_one_band_and_valley_in_HSE06": {"electron": {"density_of_states": 0.27, "harmonic_mean": 0.27}, "hole": {"density_of_states": 3.7, "harmonic_mean": 3.6}}}, "notes_on_the_results": {"notes_with_values_in_HSE06_unless_they_name_another_method": ["In C_O–Ti_Ga(+3), C has left its site.", "This C_O–Ti_Ga(+2) lies 0.82 eV above the lowest that was found at that charge, and so is metastable. The level between the two charges' lowest states is at 2.39 eV from the valence band's edge.", "In C_O–Ti_Ga(+2), C has left its site.", "C_O–Ti_Ga(+2) is never the lowest charge (a negative U), by at least 0.39 eV: +3 and +1 are equal at 2.00 eV from the valence band's edge, though their lowest states and its own aren't all on one kind of site.", "In the search for starts this pair at +3 and +2 lay above its separated parts at every Fermi level, so there it isn't bound, and would last only while they can't move."]}, "run_times": ["HSE06 relaxation and search for lower electronic states in our DFT code, 4 runs (170 atoms): 22 to 46 s each on one H100.", "HSE06 in our DFT code: both charges' relaxations, the points of both curves, and the searches for lower electronic states (170 atoms): 235 s on one H100.", "HSE06 relaxation of the perfect supercell, and band edges in the primitive cell, in our DFT code (170 atoms): 19 s on one H200.", "HSE06 electron–phonon couplings with the band edges in our DFT code (170 atoms): 190 s on one H100.", "DD-r²SCAN in our DFT code: both charges' relaxations, the points of both curves, and the searches for lower electronic states (170 atoms): 312 s on one H100.", "DD-r²SCAN relaxation of the perfect supercell, and band edges in the primitive cell, in our DFT code (170 atoms): 17 s on one H200.", "HISS in our DFT code: both charges' relaxations, the points of both curves, and the searches for lower electronic states (170 atoms): 415 s on one H100.", "HISS relaxation of the perfect supercell, and band edges in the primitive cell, in our DFT code (170 atoms): 51 s on one H200.", "r²SCAN in our DFT code: both charges' relaxations, the points of both curves, and the searches for lower electronic states (170 atoms): 1,088 s on 32 vCPUs (Intel Xeon 6975P-C).", "r²SCAN relaxation of the perfect supercell, and band edges in the primitive cell, in our DFT code (170 atoms): 20 s on 32 vCPUs (AMD EPYC)."]}